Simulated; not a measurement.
{"formula": "BaInCl3", "space_group": "P2_1/m", "property": "Bader charges", "method": {"name": "r²SCAN+rVV10, with Bader's analysis of the density", "program": "our DFT code", "known_error": "In our tests on over 100 crystals, our DFT code's and VASP's mean charges of an element differed by 0.01 e in the median, and by about 0.3 e at most, in perchlorates, where our DFT code's match a calculation with all the electrons."}, "notes": ["A Bader charge is not an oxidation state: in a salt it's usually smaller, and in an alloy it also counts how the atoms share the space.", "Our own script averages the atoms' charges, and gives any maximum of the density on a bond between two like atoms of a non-metal or metalloid to those atoms.", "The remaining notes are on the crystal's structure and ground state.", "The gap of a halide in r²SCAN+rVV10 is typically 25 to 35% too narrow, by our tests."], "structure": {"cell": {"a": 8.56, "b": 4.348, "c": 9.195, "beta": 112.76}, "sites": [["Ba", "2e", 0.0136, 0.25, 0.2499], ["In", "2e", 0.5333, 0.25, 0.2822], ["Cl", "2e", 0.1729, 0.25, 0.9975], ["Cl", "2e", 0.1684, 0.25, 0.6188], ["Cl", "2e", 0.6861, 0.25, 0.6354]], "relaxed_in": "r²SCAN+rVV10", "starting_structure": "a calculated one from the Alexandria database"}, "values": {"mean_charges_e": {"Ba": 1.6, "In": 0.78, "Cl": -0.79}, "mean_basin_volumes_Å3": {"Ba": 25.8, "In": 32.7, "Cl": 31.8}}, "ground_state": {"method": "r²SCAN+rVV10", "program": "our DFT code", "energy_above_hull_meV_per_atom": 60, "magnetic_order": "none"}, "notes_on_the_results": {"notes": ["The basins leave out 3% of the cell, where the density is under 0.001 electrons per bohr³."]}, "run_times": {"this_property": ["Our DFT code, r²SCAN+rVV10 single point with Bader charges (10 atoms, 120 k-points): 5 s on 16 vCPUs (AMD EPYC)."]}}